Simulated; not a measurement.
{"material": "amorphous Al₀.₉Hf₀.₁O₁.₅₅ on Si", "family": "amorphous insulators on silicon, germanium and other cubic channels", "design": {"channel": "Si", "host": "Al", "guest": "Hf", "share": 0.1, "nitrogen": 0}, "what": "one periodic stack of amorphous Al₀.₉Hf₀.₁O₁.₅₅ and Si(001), with two interfaces", "formula": "Al46Hf5O95Si88", "method": "A stack is periodic, with two abrupt interfaces on Si(001), and has no native oxide, interlayer, hydrogen or fixed charge. The insulator has just enough extra anions to take the electrons of the faces' cut bonds. The insulator was melted and quenched between the faces by the learned potential PET-MAD, with every mass set to 25 u, under restraints that keep the channel whole, its back bonds free of anions, the anions apart and the film unpolarised. Then r²SCAN relaxed it for up to about eight steps at one k-point, with the channel's inner planes held, and lined up the two sides by the potentials at their atoms. The insulator's edges are medians over 6 cells of the glass alone, which PET-MAD quenched and r²SCAN relaxed. They are from PBE0 with 1/ε∞ of exact exchange, in one snapshot of PET-MAD's zero-point and 300 K vibrations. The channel's edges are HSE06's at r²SCAN's lattice, with the valence edge raised as spin–orbit coupling raises r²SCAN's. The code is our DFT code, but for the channel's lattice and spin–orbit shift and the glass's ε∞, which are VASP's.", "check_against_measurements": {"summary": "This method failed its check, against internal photoemission from one group on 12 channels and photoemission from seven groups on silicon. Between channels, a change in the insulator's conduction edge over the channel's valence edge was 0.68 eV off (root mean square), where 0.5 was allowed and predicting no change gives 0.70. A change of insulator was 0.69 eV off for electrons, against 0.64, and 0.87 for holes, against 0.92. Without silica, both were about twice as far off as predicting no change. Against internal photoemission, the conduction edges of insulators other than silica lay 0.5 eV too low on silicon, on average, and 0.5 eV too high on germanium. Barriers for holes were 0.7 eV too high on average, and Al₂O₃'s and HfO₂'s on silicon 0.9 to 2.3 eV too high. Nine of the alloy channels weren't compared, SiGe among them. The channel's gap, which the barrier for electrons subtracts, is unchecked, as are the density, the permittivity and the bonds.", "properties": {}}, "caveats": ["The potential feels no long-range field, and it sets where the ions near the interface end up, and so the interface's dipole. Melting eight pairs again in r²SCAN moved their mean barriers by up to 0.7 eV, and the standard errors leave that out.", "A stack has a gap if r²SCAN gives it over 0.3 eV at its one k-point. The others are averaged in, and the mean is unsound if they are the majority.", "By our own rule, a cell is partly crystallised if its cations' strongest Bragg peak is over half a perfect crystal's. Glassy ones have 0.15 to 0.4 of it, and some lie between.", "The hybrid's gaps of these glasses can miss those of real films by about 2 eV either way. Silica's is 9.9 eV against a measured 8.9 (Afanas'ev and Stesmans, 2000)."], "why_null": "On silicon, melts by this potential put the conduction edges of Al₂O₃, AlN and ZrO₂ 0.9 to 1.7 eV below those from internal photoemission, so such melts' barriers are left null where the cations are mostly Al or mostly Zr.", "against_photoemission": "This very pair wasn't compared. In the check's Al₂O₃ on Si, the insulator's conduction edge over the channel's valence edge is 1.37 eV below the median of 4 series of measurements (whose values span 0.6 eV), and the barrier for holes is 1.87 eV above the median of 6 series of measurements (whose values span 1.0 eV). This design may miss by another amount.", "this_stack": {"electron_barrier_ev": null, "hole_barrier_ev": null, "r2scan_gap_at_one_k_point_ev": 0.132}, "mean_of_all_stacks": {"electron_barrier_ev": null, "hole_barrier_ev": null, "percent_with_a_gap": 90.0}, "partly_crystallised": false, "strongest_bragg_peak_of_the_cations": 0.197, "mean_atom_of_the_channel_faces": {"bonds_to_insulator_anions": 1.875, "bonds_to_insulator_cations": 0.0, "bonds_along_the_face": 0.125, "share_with_under_four_bonds": 0.0}, "largest_force_left_ev_angstrom": 0.053, "quench_ps": 13.8, "structure_from_learned_potential": {"lattice_angstrom": [[10.88, 0.0, 0.0], [0.0, 10.88, 0.0], [0.0, 0.0, 30.732]], "sites_fractional": [["Si", 0.9589, 0.9408, 0.441], ["Si", 0.2586, 0.2718, 0.4512], ["Si", 0.0219, 0.5256, 0.4407], ["Si", 0.2205, 0.7474, 0.4428], ["Si", 0.5225, 0.016, 0.436], ["Si", 0.7195, 0.2303, 0.4364], ["Si", 0.4784, 0.4733, 0.4425], ["Si", 0.7749, 0.7889, 0.4411], ["Si", 0.1265, 0.3744, 0.3999], ["Si", 0.3643, 0.1275, 0.4014], ["Si", 0.114, 0.8705, 0.3929], ["Si", 0.3748, 0.6322, 0.4031], ["Si", 0.6116, 0.3701, 0.3931], ["Si", 0.8769, 0.1181, 0.4012], ["Si", 0.6336, 0.8797, 0.3929], ["Si", 0.8688, 0.6269, 0.3995], ["Si", 0.0003, 0.2481, 0.3563], ["Si", 0.2469, 0.0008, 0.3547], ["Si", 0.9927, 0.7421, 0.3516], ["Si", 0.2527, 0.5027, 0.356], ["Si", 0.4884, 0.2423, 0.3524], ["Si", 0.7566, 0.0057, 0.3518], ["Si", 0.5001, 0.7485, 0.3551], ["Si", 0.7468, 0.499, 0.3546], ["Si", 0.125, 0.125, 0.3098], ["Si", 0.375, 0.375, 0.3098], ["Si", 0.125, 0.625, 0.3098], ["Si", 0.375, 0.875, 0.3098], ["Si", 0.625, 0.125, 0.3098], ["Si", 0.875, 0.375, 0.3098], ["Si", 0.625, 0.625, 0.3098], ["Si", 0.875, 0.875, 0.3098], ["Si", 0.0, 0.0, 0.2655], ["Si", 0.25, 0.25, 0.2655], ["Si", 0.0, 0.5, 0.2655], ["Si", 0.25, 0.75, 0.2655], ["Si", 0.5, 0.0, 0.2655], ["Si", 0.75, 0.25, 0.2655], ["Si", 0.5, 0.5, 0.2655], ["Si", 0.75, 0.75, 0.2655], ["Si", 0.125, 0.375, 0.2213], ["Si", 0.375, 0.125, 0.2213], ["Si", 0.125, 0.875, 0.2213], ["Si", 0.375, 0.625, 0.2213], ["Si", 0.625, 0.375, 0.2213], ["Si", 0.875, 0.125, 0.2213], ["Si", 0.625, 0.875, 0.2213], ["Si", 0.875, 0.625, 0.2213], ["Si", 0.0, 0.25, 0.177], ["Si", 0.25, 0.0, 0.177], ["Si", 0.0, 0.75, 0.177], ["Si", 0.25, 0.5, 0.177], ["Si", 0.5, 0.25, 0.177], ["Si", 0.75, 0.0, 0.177], ["Si", 0.5, 0.75, 0.177], ["Si", 0.75, 0.5, 0.177], ["Si", 0.125, 0.125, 0.1328], ["Si", 0.375, 0.375, 0.1328], ["Si", 0.125, 0.625, 0.1328], ["Si", 0.375, 0.875, 0.1328], ["Si", 0.625, 0.125, 0.1328], ["Si", 0.875, 0.375, 0.1328], ["Si", 0.625, 0.625, 0.1328], ["Si", 0.875, 0.875, 0.1328], ["Si", 0.9957, 0.0008, 0.0856], ["Si", 0.2492, 0.2526, 0.0874], ["Si", 0.9995, 0.4992, 0.0863], ["Si", 0.2466, 0.7557, 0.0869], ["Si", 0.5005, 0.9962, 0.0859], ["Si", 0.752, 0.252, 0.0865], ["Si", 0.4982, 0.4986, 0.0884], ["Si", 0.7488, 0.7572, 0.0867], ["Si", 0.1295, 0.3771, 0.0401], ["Si", 0.3692, 0.1222, 0.0435], ["Si", 0.1181, 0.8759, 0.0391], ["Si", 0.3763, 0.6282, 0.045], ["Si", 0.6215, 0.3756, 0.0427], ["Si", 0.8773, 0.1315, 0.0387], ["Si", 0.627, 0.876, 0.037], ["Si", 0.8756, 0.6332, 0.0433], ["Si", 0.0288, 0.2348, 0.9928], ["Si", 0.2256, 0.0224, 0.9962], ["Si", 0.0211, 0.7219, 0.9925], ["Si", 0.2404, 0.526, 0.9978], ["Si", 0.5124, 0.226, 0.9999], ["Si", 0.7309, 0.0309, 0.992], ["Si", 0.5121, 0.7241, 0.9955], ["Si", 0.7252, 0.5317, 0.0028], ["O", 0.5949, 0.1737, 0.8704], ["Al", 0.998, 0.4496, 0.5413], ["Al", 0.002, 0.4122, 0.7476], ["Al", 0.2351, 0.4612, 0.5975], ["O", 0.2751, 0.5008, 0.8218], ["O", 0.7408, 0.0942, 0.7563], ["O", 0.5322, 0.7365, 0.7353], ["Al", 0.2313, 0.81, 0.7534], ["Al", 0.2173, 0.9675, 0.6769], ["O", 0.283, 0.664, 0.7361], ["O", 0.4591, 0.7851, 0.6459], ["O", 0.7312, 0.2565, 0.9231], ["O", 0.3704, 0.3742, 0.4563], ["O", 0.1477, 0.4, 0.5563], ["Al", 0.4313, 0.4334, 0.8293], ["Al", 0.2324, 0.2388, 0.6575], ["Al", 0.4146, 0.7099, 0.6987], ["O", 0.6984, 0.9626, 0.8643], ["O", 0.6091, 0.1183, 0.9861], ["Al", 0.1233, 0.2257, 0.5499], ["Hf", 0.6431, 0.171, 0.8085], ["O", 0.0786, 0.8234, 0.5628], ["Al", 0.2564, 0.2014, 0.8458], ["O", 0.3883, 0.4601, 0.5821], ["O", 0.7456, 0.151, 0.5882], ["O", 0.2667, 0.3279, 0.8863], ["Al", 0.3302, 0.838, 0.9232], ["O", 0.6723, 0.4607, 0.7321], ["Al", 0.2435, 0.5266, 0.7643], ["Al", 0.4917, 0.9407, 0.6595], ["O", 0.2234, 0.2, 0.6001], ["Al", 0.8472, 0.3633, 0.9322], ["Hf", 0.4312, 0.6438, 0.6013], ["Al", 0.6242, 0.1405, 0.7179], ["O", 0.7804, 0.0149, 0.9425], ["Al", 0.8627, 0.2617, 0.5918], ["Al", 0.0013, 0.8416, 0.6849], ["O", 0.1295, 0.1293, 0.9788], ["O", 0.3466, 0.0045, 0.6402], ["O", 0.2441, 0.8167, 0.4878], ["O", 0.3372, 0.8847, 0.7118], ["O", 0.5425, 0.2307, 0.7538], ["O", 0.7738, 0.5887, 0.6517], ["O", 0.9598, 0.2884, 0.5482], ["Al", 0.4173, 0.9844, 0.7559], ["O", 0.6043, 0.3125, 0.5464], ["O", 0.1341, 0.6247, 0.9826], ["Al", 0.0391, 0.7215, 0.8916], ["O", 0.1263, 0.6314, 0.4477], ["O", 0.7913, 0.3978, 0.6085], ["O", 0.2342, 0.4016, 0.6508], ["Al", 0.0222, 0.9568, 0.5916], ["O", 0.8623, 0.9408, 0.6002], ["Hf", 0.9699, 0.7123, 0.7872], ["Al", 0.5064, 0.7202, 0.7895], ["O", 0.3235, 0.9702, 0.5483], ["Al", 0.2561, 0.8861, 0.8417], ["O", 0.4052, 0.8857, 0.8738], ["Hf", 0.7198, 0.4112, 0.674], ["Al", 0.6693, 0.4955, 0.7864], ["O", 0.1198, 0.8889, 0.7209], ["O", 0.8257, 0.159, 0.842], ["Al", 0.1608, 0.9221, 0.5231], ["O", 0.5246, 0.0166, 0.7099], ["O", 0.3543, 0.428, 0.7396], ["O", 0.5457, 0.3854, 0.6504], ["Al", 0.3364, 0.0852, 0.5904], ["O", 0.1937, 0.7887, 0.8864], ["O", 0.9835, 0.2947, 0.9466], ["O", 0.9177, 0.4552, 0.7011], ["O", 0.1574, 0.1192, 0.6867], ["O", 0.9984, 0.1062, 0.772], ["O", 0.3726, 0.2815, 0.8115], ["Al", 0.1612, 0.425, 0.8562], ["O", 0.4393, 0.7557, 0.9509], ["O", 0.4545, 0.2741, 0.9549], ["O", 0.7166, 0.2103, 0.6787], ["O", 0.6429, 0.3606, 0.8194], ["O", 0.1992, 0.2231, 0.4956], ["O", 0.0911, 0.9237, 0.6421], ["Al", 0.6453, 0.668, 0.5301], ["O", 0.9449, 0.1744, 0.6305], ["O", 0.7295, 0.7379, 0.5745], ["O", 0.9608, 0.5733, 0.5772], ["O", 0.362, 0.8438, 0.7922], ["Al", 0.875, 0.0037, 0.7547], ["O", 0.6202, 0.1238, 0.4524], ["O", 0.6192, 0.6235, 0.982], ["O", 0.9802, 0.4771, 0.4867], ["Al", 0.6458, 0.3393, 0.881], ["O", 0.304, 0.4903, 0.9518], ["Hf", 0.811, 0.068, 0.6481], ["O", 0.8537, 0.8724, 0.7876], ["O", 0.0386, 0.5388, 0.8619], ["Al", 0.3794, 0.2611, 0.7509], ["O", 0.8032, 0.4256, 0.8792], ["Al", 0.1389, 0.1493, 0.7429], ["Al", 0.0714, 0.6872, 0.595], ["Al", 0.9092, 0.609, 0.6818], ["Al", 0.3823, 0.3794, 0.9238], ["O", 0.2256, 0.6265, 0.5962], ["Al", 0.677, 0.4134, 0.5098], ["Al", 0.7798, 0.5696, 0.5919], ["O", 0.077, 0.5494, 0.7665], ["O", 0.0938, 0.0576, 0.5546], ["Al", 0.6039, 0.1463, 0.5634], ["O", 0.232, 0.0453, 0.8422], ["O", 0.9802, 0.7495, 0.9424], ["O", 0.806, 0.4844, 0.9629], ["O", 0.5204, 0.0219, 0.8014], ["O", 0.2981, 0.1079, 0.7568], ["O", 0.6988, 0.7489, 0.4835], ["O", 0.47, 0.9336, 0.4741], ["Al", 0.5431, 0.9252, 0.848], ["O", 0.563, 0.5104, 0.4843], ["O", 0.2787, 0.9601, 0.9527], ["Al", 0.7749, 0.8384, 0.8379], ["O", 0.643, 0.9595, 0.6358], ["O", 0.105, 0.2744, 0.8355], ["O", 0.8878, 0.9633, 0.6982], ["O", 0.4912, 0.7425, 0.5446], ["O", 0.132, 0.7971, 0.8007], ["O", 0.4974, 0.4197, 0.8832], ["O", 0.0394, 0.9539, 0.4837], ["O", 0.5911, 0.5516, 0.5876], ["Al", 0.5305, 0.389, 0.5919], ["Al", 0.735, 0.1052, 0.8974], ["O", 0.5191, 0.5592, 0.8029], ["O", 0.4667, 0.1765, 0.5883], ["O", 0.1227, 0.3087, 0.7419], ["O", 0.8129, 0.5813, 0.8014], ["O", 0.9301, 0.7226, 0.7232], ["O", 0.7549, 0.5365, 0.5326], ["O", 0.915, 0.7564, 0.8539], ["Al", 0.4627, 0.8991, 0.5287], ["Al", 0.8932, 0.481, 0.8381], ["Al", 0.9606, 0.2144, 0.8162], ["O", 0.7595, 0.3159, 0.4762], ["Al", 0.3903, 0.4177, 0.6802], ["O", 0.4076, 0.5756, 0.6653], ["O", 0.5999, 0.9788, 0.5504], ["O", 0.6156, 0.7882, 0.8247], ["Al", 0.7077, 0.8924, 0.5871], ["O", 0.9175, 0.3642, 0.7956], ["O", 0.369, 0.2521, 0.6899], ["O", 0.0061, 0.7047, 0.6487]]}, "structure_after_r2scan": {"lattice_angstrom": [[10.88, 0.0, 0.0], [0.0, 10.88, 0.0], [0.0, 0.0, 30.732]], "sites_fractional": [["Si", 0.9628, 0.9399, 0.4433], ["Si", 0.265, 0.27, 0.4536], ["Si", 0.0262, 0.5259, 0.4441], ["Si", 0.2235, 0.7448, 0.4453], ["Si", 0.5287, 0.0164, 0.4391], ["Si", 0.7221, 0.2294, 0.4396], ["Si", 0.4807, 0.4714, 0.4452], ["Si", 0.7833, 0.7921, 0.4423], ["Si", 0.1299, 0.3741, 0.4019], ["Si", 0.3684, 0.1261, 0.4028], ["Si", 0.1172, 0.8707, 0.3948], ["Si", 0.3771, 0.63, 0.4043], ["Si", 0.6147, 0.3697, 0.395], ["Si", 0.8802, 0.1175, 0.4032], ["Si", 0.6365, 0.8782, 0.3945], ["Si", 0.8718, 0.6264, 0.4011], ["Si", 0.0015, 0.2489, 0.3577], ["Si", 0.2484, 0.001, 0.3559], ["Si", 0.995, 0.7433, 0.3532], ["Si", 0.2535, 0.5023, 0.3572], ["Si", 0.4904, 0.2437, 0.3539], ["Si", 0.7574, 0.0064, 0.3532], ["Si", 0.5008, 0.7495, 0.3562], ["Si", 0.7483, 0.4993, 0.3558], ["Si", 0.125, 0.125, 0.3098], ["Si", 0.375, 0.375, 0.3098], ["Si", 0.125, 0.625, 0.3098], ["Si", 0.375, 0.875, 0.3098], ["Si", 0.625, 0.125, 0.3098], ["Si", 0.875, 0.375, 0.3098], ["Si", 0.625, 0.625, 0.3098], ["Si", 0.875, 0.875, 0.3098], ["Si", 0.0, 0.0, 0.2655], ["Si", 0.25, 0.25, 0.2655], ["Si", 0.0, 0.5, 0.2655], ["Si", 0.25, 0.75, 0.2655], ["Si", 0.5, 0.0, 0.2655], ["Si", 0.75, 0.25, 0.2655], ["Si", 0.5, 0.5, 0.2655], ["Si", 0.75, 0.75, 0.2655], ["Si", 0.125, 0.375, 0.2213], ["Si", 0.375, 0.125, 0.2213], ["Si", 0.125, 0.875, 0.2213], ["Si", 0.375, 0.625, 0.2213], ["Si", 0.625, 0.375, 0.2213], ["Si", 0.875, 0.125, 0.2213], ["Si", 0.625, 0.875, 0.2213], ["Si", 0.875, 0.625, 0.2213], ["Si", 0.0, 0.25, 0.177], ["Si", 0.25, 0.0, 0.177], ["Si", 0.0, 0.75, 0.177], ["Si", 0.25, 0.5, 0.177], ["Si", 0.5, 0.25, 0.177], ["Si", 0.75, 0.0, 0.177], ["Si", 0.5, 0.75, 0.177], ["Si", 0.75, 0.5, 0.177], ["Si", 0.125, 0.125, 0.1328], ["Si", 0.375, 0.375, 0.1328], ["Si", 0.125, 0.625, 0.1328], ["Si", 0.375, 0.875, 0.1328], ["Si", 0.625, 0.125, 0.1328], ["Si", 0.875, 0.375, 0.1328], ["Si", 0.625, 0.625, 0.1328], ["Si", 0.875, 0.875, 0.1328], ["Si", 0.997, 0.9998, 0.0868], ["Si", 0.2499, 0.2509, 0.089], ["Si", 0.0006, 0.4987, 0.0876], ["Si", 0.2471, 0.7544, 0.0882], ["Si", 0.5022, 0.9953, 0.0872], ["Si", 0.7523, 0.2511, 0.0878], ["Si", 0.4998, 0.4978, 0.0901], ["Si", 0.7494, 0.7563, 0.0878], ["Si", 0.1308, 0.3754, 0.0427], ["Si", 0.3701, 0.1209, 0.046], ["Si", 0.1194, 0.8738, 0.041], ["Si", 0.3778, 0.6264, 0.0479], ["Si", 0.6222, 0.3751, 0.045], ["Si", 0.8784, 0.1306, 0.041], ["Si", 0.6284, 0.8756, 0.0386], ["Si", 0.8772, 0.6322, 0.0452], ["Si", 0.0297, 0.2336, 0.9971], ["Si", 0.2282, 0.0201, 0.9998], ["Si", 0.0246, 0.7191, 0.9959], ["Si", 0.2445, 0.5212, 0.0018], ["Si", 0.5128, 0.2269, 0.0039], ["Si", 0.7326, 0.0311, 0.9958], ["Si", 0.5135, 0.7227, 0.9999], ["Si", 0.727, 0.529, 0.0062], ["O", 0.602, 0.172, 0.8728], ["Al", 0.0079, 0.4437, 0.5435], ["Al", 0.0113, 0.4093, 0.7505], ["Al", 0.2434, 0.4557, 0.6002], ["O", 0.2844, 0.4963, 0.8246], ["O", 0.7489, 0.0916, 0.7602], ["O", 0.5413, 0.7319, 0.738], ["Al", 0.2409, 0.8054, 0.756], ["Al", 0.2251, 0.9628, 0.6798], ["O", 0.2938, 0.6595, 0.7394], ["O", 0.4658, 0.7798, 0.6499], ["O", 0.7343, 0.2555, 0.9263], ["O", 0.3749, 0.3728, 0.4615], ["O", 0.1569, 0.3937, 0.5592], ["Al", 0.4423, 0.4299, 0.8313], ["Al", 0.2392, 0.2324, 0.6598], ["Al", 0.4257, 0.701, 0.7014], ["O", 0.7065, 0.9602, 0.8671], ["O", 0.6121, 0.1201, 0.9928], ["Al", 0.1324, 0.2195, 0.5517], ["Hf", 0.6482, 0.1695, 0.8108], ["O", 0.0889, 0.8165, 0.566], ["Al", 0.2644, 0.1968, 0.8481], ["O", 0.3973, 0.4529, 0.5865], ["O", 0.7536, 0.1468, 0.5911], ["O", 0.2719, 0.3235, 0.8894], ["Al", 0.3354, 0.8389, 0.9262], ["O", 0.6827, 0.4559, 0.7353], ["Al", 0.2528, 0.5219, 0.7669], ["Al", 0.5017, 0.9358, 0.6625], ["O", 0.2327, 0.1932, 0.6029], ["Al", 0.8509, 0.3621, 0.9347], ["Hf", 0.4428, 0.6367, 0.6043], ["Al", 0.6332, 0.1367, 0.7206], ["O", 0.7802, 0.0159, 0.9461], ["Al", 0.8702, 0.2588, 0.5939], ["Al", 0.0088, 0.8371, 0.687], ["O", 0.1301, 0.127, 0.9847], ["O", 0.3561, 0.0008, 0.644], ["O", 0.2517, 0.816, 0.49], ["O", 0.344, 0.8852, 0.7164], ["O", 0.5497, 0.2268, 0.7563], ["O", 0.7819, 0.5847, 0.6552], ["O", 0.9695, 0.2827, 0.5511], ["Al", 0.4251, 0.9827, 0.7584], ["O", 0.6128, 0.3098, 0.55], ["O", 0.1369, 0.6204, 0.9896], ["Al", 0.047, 0.7183, 0.8938], ["O", 0.1274, 0.6326, 0.4547], ["O", 0.7985, 0.3931, 0.6119], ["O", 0.2413, 0.3952, 0.6536], ["Al", 0.0321, 0.9495, 0.5938], ["O", 0.8721, 0.9358, 0.6034], ["Hf", 0.9785, 0.7098, 0.7891], ["Al", 0.5139, 0.7189, 0.7919], ["O", 0.334, 0.9641, 0.5526], ["Al", 0.2647, 0.8814, 0.8443], ["O", 0.4145, 0.8833, 0.8777], ["Hf", 0.7264, 0.4072, 0.6767], ["Al", 0.6775, 0.4958, 0.7889], ["O", 0.1267, 0.8801, 0.7237], ["O", 0.8346, 0.1582, 0.8465], ["Al", 0.1647, 0.9167, 0.5245], ["O", 0.5343, 0.0122, 0.7132], ["O", 0.3648, 0.4235, 0.7429], ["O", 0.5514, 0.3734, 0.6552], ["Al", 0.3476, 0.08, 0.5933], ["O", 0.2013, 0.7865, 0.8901], ["O", 0.9856, 0.2936, 0.9512], ["O", 0.9274, 0.4519, 0.7044], ["O", 0.1651, 0.1145, 0.6903], ["O", 0.006, 0.103, 0.7749], ["O", 0.3827, 0.2773, 0.8149], ["Al", 0.1692, 0.4204, 0.8581], ["O", 0.4382, 0.7546, 0.9561], ["O", 0.4557, 0.2723, 0.9587], ["O", 0.7295, 0.2062, 0.6829], ["O", 0.6466, 0.3608, 0.8223], ["O", 0.2082, 0.2178, 0.4984], ["O", 0.0988, 0.921, 0.6451], ["Al", 0.6586, 0.6733, 0.5308], ["O", 0.952, 0.1761, 0.6341], ["O", 0.7352, 0.7338, 0.5789], ["O", 0.9689, 0.5653, 0.5804], ["O", 0.3722, 0.8374, 0.7961], ["Al", 0.8831, 0.0013, 0.7566], ["O", 0.6232, 0.1243, 0.4576], ["O", 0.6199, 0.6214, 0.9872], ["O", 0.9829, 0.4736, 0.4897], ["Al", 0.6516, 0.3376, 0.8834], ["O", 0.3068, 0.4857, 0.9557], ["Hf", 0.8216, 0.0658, 0.6505], ["O", 0.8646, 0.8716, 0.7904], ["O", 0.0466, 0.5337, 0.8655], ["Al", 0.3866, 0.2571, 0.7537], ["O", 0.8092, 0.4242, 0.882], ["Al", 0.147, 0.1469, 0.7459], ["Al", 0.0798, 0.6794, 0.5972], ["Al", 0.9185, 0.6041, 0.684], ["Al", 0.3859, 0.377, 0.9263], ["O", 0.2338, 0.62, 0.6003], ["Al", 0.6789, 0.4127, 0.512], ["Al", 0.7813, 0.5648, 0.5953], ["O", 0.0863, 0.5461, 0.7704], ["O", 0.103, 0.0517, 0.5575], ["Al", 0.6129, 0.1433, 0.565], ["O", 0.2396, 0.0405, 0.8465], ["O", 0.9883, 0.7431, 0.9452], ["O", 0.8067, 0.4807, 0.9664], ["O", 0.5263, 0.0198, 0.8047], ["O", 0.305, 0.1057, 0.7613], ["O", 0.7146, 0.7577, 0.4872], ["O", 0.4781, 0.9338, 0.4776], ["Al", 0.551, 0.922, 0.8506], ["O", 0.5652, 0.5098, 0.4872], ["O", 0.2832, 0.9601, 0.9563], ["Al", 0.7834, 0.8371, 0.8398], ["O", 0.6528, 0.9538, 0.6395], ["O", 0.1121, 0.2695, 0.8388], ["O", 0.8965, 0.9601, 0.7007], ["O", 0.5034, 0.738, 0.5479], ["O", 0.1424, 0.7931, 0.8039], ["O", 0.5023, 0.4171, 0.8865], ["O", 0.0361, 0.9458, 0.4883], ["O", 0.5992, 0.5421, 0.5966], ["Al", 0.5375, 0.3786, 0.5963], ["Al", 0.7431, 0.1045, 0.8994], ["O", 0.528, 0.5591, 0.8065], ["O", 0.4785, 0.1732, 0.5928], ["O", 0.1326, 0.3063, 0.7466], ["O", 0.8219, 0.5796, 0.8048], ["O", 0.9367, 0.7181, 0.7257], ["O", 0.7538, 0.536, 0.5366], ["O", 0.9236, 0.7548, 0.8566], ["Al", 0.4709, 0.8946, 0.5313], ["Al", 0.9012, 0.4777, 0.8409], ["Al", 0.9678, 0.2111, 0.8189], ["O", 0.7632, 0.3138, 0.4798], ["Al", 0.3974, 0.4105, 0.6829], ["O", 0.4167, 0.568, 0.6687], ["O", 0.6081, 0.975, 0.5541], ["O", 0.6243, 0.7864, 0.8272], ["Al", 0.7165, 0.8897, 0.59], ["O", 0.9256, 0.3612, 0.7987], ["O", 0.373, 0.2462, 0.6936], ["O", 0.016, 0.7001, 0.6514]]}, "definitions": "The barrier for holes is the channel's valence edge less the insulator's, and that for electrons is the insulator's conduction edge less the channel's. By our own rule, the glass's valence edge passes over one filled level for every 20 anions, which in oxides usually puts it 0.2 to 0.7 eV under the highest, and with nitrogen can put it further. Its conduction edge passes over up to as many empty levels that are spread over fewer than ten atoms.", "run_times": ["r²SCAN and HSE06 on the channel's crystal in our DFT code (8 atoms): 26 s on 16 vCPUs (Intel Xeon).", "melt, quench and vibrations of the glass with PET-MAD, 6 runs (120 atoms): 1,011 to 3,952 s each on 4 vCPUs (AMD EPYC, Intel Xeon).", "r²SCAN relaxation of the glass in our DFT code, 6 runs (120 atoms): 106 to 282 s each on 16 vCPUs (AMD EPYC, Intel Xeon).", "levels of the glass in our DFT code, once with HSE06 and twice with dielectric-dependent PBE0, 6 runs (120 atoms): 231 to 403 s each on 16 vCPUs (AMD EPYC, Intel Xeon).", "melt and quench of the insulator on the channel with PET-MAD, 10 runs (234 atoms): 991 to 3,363 s each on 16 vCPUs (AMD EPYC).", "r²SCAN relaxation of the stack in our DFT code, 10 runs (234 atoms): 95 to 232 s each on 16 vCPUs (AMD EPYC, Intel Xeon)."]}